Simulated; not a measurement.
{"formula": "Ta4BTe4", "space_group": "Pbam", "property": "electric field gradients and quadrupole couplings", "method": {"name": "r²SCAN+rVV10", "program": "dft", "known_error": "In our tests on 74 crystals, 83 quadrupole couplings of various elements lay typically 10% from the measured ones, and within 25% four times in five, though small ones can be far off."}, "notes": ["The gradients are for atoms at rest. Vzz is the tensor's principal value of largest size. A coupling is the size of eQVzz/h, for the isotope's tabulated quadrupole moment Q (Stone, IAEA, INDC(NDS)-0833, 2021). A site's number counts its element's sites in the structure's order.", "Spin–orbit coupling is left out, which can move the gradients at and beside Ta and Te. In our tests it moved some heavy elements' by next to nothing, and Bi's in Bi₂Se₃ by over half."], "caution": "Some of these results are doubtful; see the notes after them.", "structure": {"cell": {"a": 10.528, "b": 18.007, "c": 4.7}, "sites": [["Ta", "4g", 0.055, 0.1124, 0], ["Ta", "4g", 0.1943, 0.9699, 0], ["Ta", "4h", 0.102, 0.8954, 0.5], ["Ta", "4h", 0.1815, 0.0602, 0.5], ["B", "4e", 0, 0, 0.2763], ["Te", "4g", 0.1809, 0.8126, 0], ["Te", "4g", 0.1737, 0.6086, 0], ["Te", "4h", 0.0963, 0.2093, 0.5], ["Te", "4h", 0.1417, 0.4411, 0.5]], "relaxed_in": "r²SCAN+rVV10", "starting_structure": "a guess, made by putting other elements into another crystal's structure, and relaxing or resizing it with learned potentials"}, "values": {"sites": {"Ta1": {"Vzz_1e21_V_per_m2": 23.0, "asymmetry": 0.3, "isotope": "181Ta", "quadrupole_coupling_size_MHz": 1765, "highest_NQR_line_MHz": 375}, "Ta2": {"Vzz_1e21_V_per_m2": 23.2, "asymmetry": 0.39, "isotope": "181Ta", "quadrupole_coupling_size_MHz": 1781, "highest_NQR_line_MHz": 376}, "Ta3": {"Vzz_1e21_V_per_m2": 20.5, "asymmetry": 0.74, "isotope": "181Ta", "quadrupole_coupling_size_MHz": 1569, "highest_NQR_line_MHz": 317}, "Ta4": {"Vzz_1e21_V_per_m2": 20.1, "asymmetry": 0.94, "isotope": "181Ta", "quadrupole_coupling_size_MHz": 1542, "highest_NQR_line_MHz": 299}, "B": {"Vzz_1e21_V_per_m2": 0.92, "asymmetry": 0.15, "Vzz_axis": "along c (towards a neighbouring B)", "isotope": "11B", "quadrupole_coupling_size_MHz": 0.904, "highest_NQR_line_MHz": 0.454}, "Te1": {"Vzz_1e21_V_per_m2": 15.9, "asymmetry": 0.19}, "Te2": {"Vzz_1e21_V_per_m2": 14.6, "asymmetry": 0.05}, "Te3": {"Vzz_1e21_V_per_m2": 14.4, "asymmetry": 0.79}, "Te4": {"Vzz_1e21_V_per_m2": 12.7, "asymmetry": 0.19}}}, "ground_state": {"method": "r²SCAN+rVV10", "program": "dft", "energy_above_hull_meV_per_atom": 10, "magnetic_order": "none"}, "notes_on_the_results": {"notes": ["By Löwdin's projections, B's p orbital along the axis of Vzz holds 0.74 electrons, and the two across it 0.96 each on average. These counts move charge from anions to cations, so they compare only between sites with like neighbours, and to about 0.03 electron. In our tests such counts followed large changes of a gradient, but not always those of about 10%.", "At Ta1, Ta2, Ta3, Ta4, Te1, Te2, Te3 and Te4, a coarser mesh of k-points may change the gradient by up to a quarter, or by 0.04 × 10²¹ V/m² where it is small.", "Where the asymmetry is near 1, Vzz's sign and axis say little."]}, "run_times": {"this_property": ["r²SCAN+rVV10 single point with electric field gradients, 2 runs (36 atoms): 20 s (72 k-points) and 30 s (165 k-points) on 16 vCPUs (AMD EPYC).", "r²SCAN+rVV10 single point (36 atoms, 112 k-points): 43 s on 16 vCPUs (AMD EPYC).", "Together these used 25 vCPU-minutes."]}}